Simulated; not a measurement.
{"formula": "Na5FeF8", "space_group": "Cmmm", "property": "Bader charges", "method": {"name": "r²SCAN+U (U = 2.5 eV on Fe), with Bader's analysis of the density", "program": "our DFT code", "known_error": "In our tests on over 100 crystals, our DFT code's and VASP's mean charges of an element differed by 0.01 e in the median, and by about 0.3 e at most, in perchlorates, where our DFT code's match a calculation with all the electrons."}, "notes": ["Sites are numbered by element in the order of the structure's list, and are given only where an element's atoms differ by 0.05 e or more.", "A Bader charge is not an oxidation state: in a salt it's usually smaller, and in an alloy it also counts how the atoms share the space.", "Our own script averages the atoms' charges, and gives any maximum of the density on a bond between two like atoms of a non-metal or metalloid to those atoms.", "The remaining notes are on the crystal's structure and ground state.", "In our tests on five chlorides and bromides, the gap in r²SCAN with a U was up to 1.5 eV too narrow. We have tested no fluoride, whose gap may be several eV too narrow.", "r²SCAN+U can choose the wrong magnetic order, or give one to a crystal that really has none."], "caution": "The crystal's structure or ground state is in some doubt; see the notes after the results.", "structure": {"cell": {"a": 6.497, "b": 9.233, "c": 6.544}, "sites": [["Na", "2a", 0, 0, 0], ["Na", "8m", 0.25, 0.25, 0.2403], ["Fe", "2d", 0, 0, 0.5], ["F", "4i", 0, 0.2364, 0], ["F", "4j", 0, 0.2129, 0.5], ["F", "8o", 0.2048, 0, 0.2856]], "relaxed_in": "r²SCAN+U (U = 2.5 eV on Fe)", "starting_structure": "a calculated one, made by putting other elements into a structure from the Materials Project or the Crystallography Open Database and relaxing it with the learned potential PET-OMat"}, "values": {"mean_charges_e": {"Na": 0.9, "Fe": 2.11, "F": -0.83}, "charges_of_unlike_sites_e": {"F1": -0.89, "F2": -0.82, "F3": -0.8}, "mean_basin_volumes_Å3": {"Na": 8.3, "Fe": 7.2, "F": 17.1}}, "ground_state": {"method": "r²SCAN+U", "program": "our DFT code", "energy_above_hull_meV_per_atom": 39, "magnetic_order": "ferromagnetic", "kind_of_order_is_decided_in_this_method": false}, "notes_on_the_results": {"notes": ["The basins leave out 5% of the cell, where the density is under 0.001 electrons per bohr³.", "The remaining notes are on the crystal's structure and ground state.", "The magnetic order is undecided, since the lowest states are too close to rank with confidence.", "The gap depends on the order: in r²SCAN+U and on the same k-points, another state, with opposed spins and no net moment, has a gap that is 0.05 eV wider."]}, "run_times": {"this_property": ["Our DFT code, r²SCAN+U single point with Bader charges (14 atoms, 256 k-points, spin-polarised): 19 s on 16 vCPUs (Intel Xeon)."]}}